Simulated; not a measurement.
{"formula": "Ho5NiPb3", "space_group": "P6_3/mcm", "property": "electric field gradients and quadrupole couplings", "method": {"name": "r²SCAN", "program": "our DFT code", "known_error": "In our tests on 74 crystals, 83 quadrupole couplings of various elements lay typically 10% from the measured ones, and within 25% four times in five, though small ones can be far off."}, "notes": ["The gradients are for atoms at rest. Vzz is the tensor's principal value of largest size. A coupling is the size of eQVzz/h, for the isotope's tabulated quadrupole moment Q (Stone, IAEA, INDC(NDS)-0833, 2021). A site's number counts its element's sites in the structure's order.", "Spin–orbit coupling is left out, which can move the gradients at and beside Pb. In our tests it moved some heavy elements' by next to nothing, and Bi's in Bi₂Se₃ by over half.", "The gradient at Ni is less sure than the known error says. In our repeats of gradients over 0.3 × 10²¹ V/m² that passed our other checks, our DFT code's and VASP's sizes differed by over a quarter at 17 of 48 sites of Ni and 12 of 44 of Ir, against 4% of all others.", "We haven't compared a gradient at Pb with measurement, so the known error doesn't cover it.", "In our tests on five metals of lanthanides with 4f in the core, each relaxed in both codes, our DFT code's and VASP's gradients at atoms other than the lanthanide and Pt differed by up to a quarter, and small ones and their asymmetries by more.", "Any hyperfine field from the 4f moments of Ho is left out.", "The remaining notes are on the crystal's structure and ground state.", "Ho is calculated as trivalent, with its 4f electrons held in the core, so their moment and levels are left out. Its PAW file is pslibrary's, regenerated with an added f projector that was set by agreement with VASP.", "The ground state's values with spin–orbit coupling are our DFT code's without it, plus the changes that VASP finds in r²SCAN, since our DFT code can't add it with our PAW files that hold 4f electrons in the core."], "caution": "Some of these results are doubtful; see the notes after them.", "values": {"sites": {"Ho1": {"Vzz_1e21_V_per_m2": null}, "Ho2": {"Vzz_1e21_V_per_m2": null}, "Ni": {"Vzz_1e21_V_per_m2": -2.25, "asymmetry": 0.0, "Vzz_axis": "along c", "isotope": "61Ni", "quadrupole_coupling_size_MHz": 8.8, "highest_NQR_line_MHz": 4.4}, "Pb": {"Vzz_1e21_V_per_m2": 29.6, "asymmetry": 0.3}}}, "structure": {"cell": {"a": 9.046, "c": 6.675}, "sites": [["Ho", "4d", "1/3", "2/3", 0], ["Ho", "6g", 0.2363, 0, 0.25], ["Ni", "2b", 0, 0, 0], ["Pb", "6g", 0.5997, 0, 0.25]], "relaxed_in": "r²SCAN", "starting_structure": "a calculated one from the Materials Project"}, "ground_state": {"method": "r²SCAN", "program": "our DFT code", "energy_above_hull_meV_per_atom": 13, "magnetic_order_without_4f_moments": "none"}, "notes_on_the_results": {"notes": ["In 10²¹ V/m², Vzz comes out as −1.23 (asymmetry 0.00) at Ho1 and +7.14 (asymmetry 0.88) at Ho2. That isn't given as a value, since the 4f electrons are frozen as a round shell, which leaves out their own gradient.", "By Löwdin's projections, Ni's d orbitals hold 8.91 electrons, and dxy + dx²−y² − (dxz + dyz)/2 − dz² is +0.04, with z along the axis of Vzz. These counts move charge from anions to cations, so they compare only between sites with like neighbours, and to about 0.03 electron. A positive imbalance makes Vzz more positive, but uneven p orbitals, which aren't counted, often outweigh it.", "At Pb, a coarser mesh of k-points may change the gradient by up to a quarter, or by 0.04 × 10²¹ V/m² where it is small.", "Where the asymmetry is near 1, Vzz's sign and axis say little."]}, "run_times": {"this_property": ["Our DFT code, r²SCAN single point with electric field gradients, 2 runs (18 atoms): 16 s (288 k-points) and 26 s (490 k-points) on 16 vCPUs (AMD EPYC).", "Our DFT code, r²SCAN single point (18 atoms, 288 k-points): 26 s on 16 vCPUs (AMD EPYC).", "Together these used 18 vCPU-minutes."]}}